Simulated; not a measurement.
{"formula": "Co2MnGe", "space_group": "Fm-3m", "property": "shifts of the vibrations at Γ with pressure", "method": {"name": "harmonic modes at Γ, from force constants by displacements in r²SCAN, in cells with 2% less and more volume, with the shape and atoms relaxed, in the same magnetic order", "program": "The DFT code, with our own scripts for the modes and their slopes", "known_error": "In our only test on a metal, Sb, the slope was nearly twice the measured one, while in 14 insulators without moments, half of 62 measured slopes, all under 10 cm⁻¹ per GPa, were met within 0.4."}, "notes": ["A Grüneisen parameter is −d ln ν/d ln V, and a slope is that times the frequency over the bulk modulus, both at zero pressure and 0 K.", "In our tests, two codes' Grüneisen parameters differed by up to 0.15 for lines above 170 cm⁻¹, and mostly by up to 0.4 for those from 90 to 150, and none under 90 was compared.", "The k-points can move a metal's low modes far: in our tests a denser mesh raised one by half in one metal, and made a large imaginary one real in another.", "The remaining notes are on the crystal's structure and ground state.", "r²SCAN can give a metal moments that are too large, or that the real one lacks, and can choose the wrong order."], "caution": "Some of these results are doubtful; see the notes after them.", "structure": {"cell": {"a": 5.685}, "sites": [["Co", "8c", 0.25, 0.25, 0.25], ["Mn", "4a", 0, 0, 0], ["Ge", "4b", 0.5, 0.5, 0.5]], "relaxed_in": "r²SCAN", "starting_structure": "a calculated one from the Materials Project"}, "values": {"highest_mode_slope_cm-1_per_GPa": 2.5, "highest_mode_gruneisen_parameter": 1.83, "least_gruneisen_parameter_of_modes_from_50_cm-1": 1.83, "modes": [{"frequency_cm-1": 223, "symmetry": "T1u", "allowed_in": "infrared", "gruneisen_parameter": 2.07, "slope_cm-1_per_GPa": 2.2, "kinetic_energy_and_motion": "Ge 67%, Mn 22%; stretches Co–Ge"}, {"frequency_cm-1": 250, "symmetry": "T2g", "allowed_in": "Raman", "gruneisen_parameter": 2.12, "slope_cm-1_per_GPa": 2.5, "kinetic_energy_and_motion": "Co 100%"}, {"frequency_cm-1": 283, "symmetry": "T1u", "allowed_in": "infrared", "gruneisen_parameter": 1.83, "slope_cm-1_per_GPa": 2.5, "kinetic_energy_and_motion": "Mn 56%, Co 41%"}], "bulk_modulus_GPa": 211}, "ground_state": {"method": "r²SCAN", "program": "dft", "energy_above_hull_meV_per_atom": 0, "magnetic_order": "ferromagnetic"}, "notes_on_the_results": {"notes": ["If it's really a metal, free electrons largely hide the infrared lines.", "A separate calculation of its harmonic spectrum, by frozen waves, found no imaginary mode at its own wavevectors."]}, "run_times": {"this_property": ["r²SCAN relaxation in a fixed cell, 3 runs (4 atoms, 17×17×17 k-mesh, spin-polarised, 1 step): 10 to 25 s each on 16 vCPUs, summing to 52 s.", "r²SCAN finite-difference Γ-point phonons with their ground state, 3 runs (4 atoms, 16×16×16 k-mesh, spin-polarised): 44 to 68 s each on 16 vCPUs (AMD EPYC), summing to 2.7 min.", "Together these used 57 vCPU-minutes."]}}